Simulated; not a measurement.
{"formula": "K6GaBi3", "space_group": "P2_1/m", "property": "electric field gradients and quadrupole couplings", "method": {"name": "r²SCAN+rVV10", "program": "dft", "known_error": "In our tests on 74 crystals, 83 quadrupole couplings of various elements lay typically 10% from the measured ones, and within 25% four times in five, though small ones can be far off."}, "notes": ["The gradients are for atoms at rest. Vzz is the tensor's principal value of largest size. A coupling is the size of eQVzz/h, for the isotope's tabulated quadrupole moment Q (Stone, IAEA, INDC(NDS)-0833, 2021, and for Bi arXiv:2503.19488). A site's number counts its element's sites in the structure's order. The gradients are calculated with harder PAW data than usual, which can change the gradients at elements other than Bi by about a tenth.", "Spin–orbit coupling is left out, which can move the gradients at and beside Bi. In our tests it moved some heavy elements' by next to nothing, and Bi's in Bi₂Se₃ by over half.", "The remaining notes are on the crystal's structure and ground state.", "The ground state's two gaps alone don't show whether spin–orbit coupling has inverted the bands.", "Without spin–orbit coupling, the gap in r²SCAN+rVV10 of a compound of Pb, Bi or Po can be far wider than the real one, as it is in PbTe and Bi₂Te₃.", "With spin–orbit coupling a gap in r²SCAN+rVV10 is usually too narrow, unless the bands are inverted, so it needn't be nearer the real one than the gap without."], "caution": "Some of these results are doubtful; see the notes after them.", "structure": {"cell": {"a": 10.493, "b": 6.024, "c": 12.209, "beta": 100.71}, "sites": [["K", "2e", 0.044, 0.25, 0.0812], ["K", "2e", 0.0549, 0.25, 0.4526], ["K", "2e", 0.3649, 0.25, 0.9792], ["K", "2e", 0.3741, 0.25, 0.3251], ["K", "2e", 0.4142, 0.25, 0.6303], ["K", "2e", 0.7463, 0.25, 0.2158], ["Ga", "2e", 0.8188, 0.25, 0.7191], ["Bi", "2e", 0.0759, 0.25, 0.7765], ["Bi", "2e", 0.6663, 0.25, 0.8783], ["Bi", "2e", 0.7122, 0.25, 0.5022]], "relaxed_in": "r²SCAN+rVV10", "starting_structure": "a guess, made by putting other elements into another crystal's structure, and relaxing or resizing it with learned potentials"}, "values": {"sites": {"K1": {"Vzz_1e21_V_per_m2": 1.22, "asymmetry": 0.55, "isotope": "39K", "quadrupole_coupling_size_MHz": 1.78, "highest_NQR_line_MHz": 0.931}, "K2": {"Vzz_1e21_V_per_m2": -0.81, "asymmetry": 0.15, "isotope": "39K", "quadrupole_coupling_size_MHz": 1.18, "highest_NQR_line_MHz": 0.591}, "K3": {"Vzz_1e21_V_per_m2": 0.54, "asymmetry": 0.44, "isotope": "39K", "quadrupole_coupling_size_MHz": 0.792, "highest_NQR_line_MHz": 0.409}, "K4": {"Vzz_1e21_V_per_m2": 1.69, "asymmetry": 0.63, "isotope": "39K", "quadrupole_coupling_size_MHz": 2.47, "highest_NQR_line_MHz": 1.31}, "K5": {"Vzz_1e21_V_per_m2": -0.81, "asymmetry": 0.01, "isotope": "39K", "quadrupole_coupling_size_MHz": 1.18, "highest_NQR_line_MHz": 0.592}, "K6": {"Vzz_1e21_V_per_m2": 1.6, "asymmetry": 0.19, "isotope": "39K", "quadrupole_coupling_size_MHz": 2.33, "highest_NQR_line_MHz": 1.17}, "Ga": {"Vzz_1e21_V_per_m2": 11.9, "asymmetry": 0.22, "isotope": "69Ga", "quadrupole_coupling_size_MHz": 49.2, "highest_NQR_line_MHz": 24.8}, "Bi1": {"Vzz_1e21_V_per_m2": 45.3, "asymmetry": 0.8, "Vzz_axis": "towards a neighbouring Ga", "isotope": "209Bi", "quadrupole_coupling_size_MHz": 462, "highest_NQR_line_MHz": 72.9}, "Bi2": {"Vzz_1e21_V_per_m2": 40.4, "asymmetry": 0.44, "Vzz_axis": "towards a neighbouring Ga", "isotope": "209Bi", "quadrupole_coupling_size_MHz": 412, "highest_NQR_line_MHz": 67.6}, "Bi3": {"Vzz_1e21_V_per_m2": 50.0, "asymmetry": 0.79, "Vzz_axis": "towards a neighbouring Ga", "isotope": "209Bi", "quadrupole_coupling_size_MHz": 511, "highest_NQR_line_MHz": 80.7}}}, "ground_state": {"method": "r²SCAN+rVV10", "program": "dft", "energy_above_hull_meV_per_atom": 0, "magnetic_order": "none"}, "notes_on_the_results": {"notes": ["By Löwdin's projections, Bi1's p orbital along the axis of Vzz holds 1.17 electrons, and the two across it 1.57 each on average; Bi2's p orbital along the axis of Vzz holds 1.20 electrons, and the two across it 1.57 each on average; Bi3's p orbital along the axis of Vzz holds 1.19 electrons, and the two across it 1.60 each on average. These counts move charge from anions to cations, so they compare only between sites with like neighbours, and to about 0.03 electron. In our tests such counts followed large changes of a gradient, but not always those of about 10%.", "Where the asymmetry is near 1, Vzz's sign and axis say little."]}, "run_times": {"this_property": ["r²SCAN+rVV10 single point with electric field gradients (20 atoms, 54 k-points, 800 eV cutoff): 80 s on 16 vCPUs (Intel Xeon).", "r²SCAN+rVV10 single point (20 atoms, 54 k-points): 52 s on 16 vCPUs (Intel Xeon).", "Together these used 35 vCPU-minutes."]}}